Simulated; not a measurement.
{"formula": "Sc2RhAl3", "space_group": "P6_3/mmc", "property": "magnetic ground state among collinear orders", "method": {"name": "r²SCAN", "program": "dft", "known_error": "On metals with no moment on V to Ni or in an f shell in our tests, it told rightly whether a magnet has a net moment or is an antiferromagnet in 4 of 7, gave moments to 7 of 18 that have no magnetic order, and made weak magnets' moments several times too large. Its competing phases and elements may have used any of our builds. Put on one zero, their energies agreed within 0.13 meV per atom in nine of ten, but about one magnetic run in fifty ended in another state."}, "notes": ["The moments are spins alone, and a site's is that within a sphere whose radius is about 0.4 of its atom's shortest bond.", "The polarisation is averaged over about 0.1 eV."], "caution": "Some of these results are doubtful; see the notes after them.", "values": {"magnetic_order": "ferromagnetic", "kind_of_order_is_decided_in_this_method": true, "net_moment_μB_per_formula_unit": 0.33, "magnetisation_T": 0.037, "site_moments_μB": {"Sc": 0.12, "Rh": -0.05}, "spin_polarisation_at_fermi_level_percent": 20, "list_of_orders": [{"order": "parallel spins", "energy_meV_per_magnetic_atom": 0}, {"order": "no moments", "energy_meV_per_magnetic_atom": 5.4}]}, "structure": {"cell": {"a": 5.311, "c": 8.417}, "sites": [["Sc", "4f", "1/3", "2/3", 0.0571], ["Rh", "2a", 0, 0, 0], ["Al", "6h", 0.8338, 0.6676, 0.25]], "relaxed_in": "r²SCAN", "starting_structure": "a calculated one from the Open Quantum Materials Database"}, "ground_state": {"method": "r²SCAN", "program": "dft", "energy_above_hull_meV_per_atom": 0}, "notes_on_the_results": {"notes": ["By their coarse meshes of k-points, the list's energies can be several meV off.", "DFT often gives a metal weak moments that the real one lacks, so this one's may not be real.", "This is the lowest state found from seven collinear starts. The list's distances and energies, per Sc, are from rougher runs with fewer k-points, on the structure relaxed from parallel spins. With the two compared states relaxed and with the full k-points, the best other state lies 5.1 meV per Sc higher."]}}